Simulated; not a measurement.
{"formula": "HfI4", "space_group": "C2/c", "property": "relaxed structure and formation energy", "method": {"name": "r²SCAN+rVV10", "program": "our DFT code", "known_error": "On crystals of molecules or chains in our tests, it missed measured formation enthalpies by 0.07 eV per atom and volumes by 3% on average. Its competing phases and elements may have used any of our builds. Put on one zero, their energies agreed within 0.13 meV per atom in nine of ten, but about one magnetic run in fifty ended in another state."}, "notes": ["A learned potential took the relaxation's first steps, and DFT finished it. No distortion of lower symmetry was looked for, except any that an order of spins or orbitals brings, so the crystal may be unstable against one.", "The values with spin–orbit coupling rest on a further run, with no atom moved. All the others leave it out. In our tests on six compounds, our DFT code and VASP differed by 0.01 eV per atom on average in the coupling's effect on the formation energy.", "The hull is built from a list of measured and predicted phases of these elements, in the same method. Most of those were relaxed by a learned potential and then loosely by DFT, which in a few left the potential's cell as it was.", "In our tests the cohesive energies of 22 transition metals missed by 0.4 eV per atom on average, and a compound carries its elements' errors in proportion.", "A label such as I1 counts that element's sites, in the structure's order.", "The formation energy is relative to hcp Hf and solid I₂.", "The gap of a halide in r²SCAN+rVV10 is typically 25 to 35% too narrow, by our tests.", "With spin–orbit coupling a gap in r²SCAN+rVV10 is usually too narrow, so it needn't be nearer the real one than the gap without."], "caution": "Some of these results are doubtful; see the notes after them.", "structure": {"cell": {"a": 11.801, "b": 11.813, "c": 12.918, "beta": 116.36}, "sites": [["Hf", "8f", 0.0772, 0.1385, 0.1248], ["I", "8f", 0.0535, 0.3658, 0.115], ["I", "8f", 0.0633, 0.1161, 0.6201], ["I", "8f", 0.1742, 0.1172, 0.37], ["I", "8f", 0.1898, 0.3759, 0.8645]], "relaxed_in": "r²SCAN+rVV10", "before_relaxation": {"source": "a measured one from the Crystallography Open Database", "space_group": "C2/c", "cell": {"a": 11.787, "b": 11.801, "c": 12.905, "beta": 116.3}, "sites": [["Hf", "8f", 0.0776, 0.139, 0.1247], ["I", "8f", 0.053, 0.3649, 0.1134], ["I", "8f", 0.0631, 0.1154, 0.6192], ["I", "8f", 0.173, 0.117, 0.3691], ["I", "8f", 0.1898, 0.3761, 0.8632]]}}, "values": {"formation_energy_eV_per_atom": -1.024, "energy_above_hull_meV_per_atom": 0, "cohesive_energy_eV_per_atom": 3.52, "band_gap_eV": 2.31, "gap_is_direct": true, "least_direct_gap_eV": 2.31, "density_g_per_cm3": 5.65, "volume_Å3_per_atom": 40.34, "magnetic_order": "none", "formation_energy_with_spin_orbit_eV_per_atom": -1.009, "band_gap_with_spin_orbit_eV": 2.03, "least_direct_gap_with_spin_orbit_eV": 2.03, "dimensions_of_bonding": 1, "is_polar": false, "nearest_neighbours_Å": {"Hf–I": 2.7}, "neighbours": {"Hf": "6 I (2 at 2.70, 2 at 2.86 and 2 at 3.01 Å) [HfI₆ octahedron, uneven bonds, angles 83 to 98°]", "I1": "1 Hf at 2.70 Å", "I2": "2 Hf at 2.86 and 3.01 Å (97° apart)", "I3": "2 Hf at 2.86 and 3.01 Å (96° apart)", "I4": "1 Hf at 2.70 Å"}, "lowest_mixture_of_other_formulas": [{"formula": "HfI3", "space_group": "Pmmn", "share_of_atoms": 0.8, "formation_energy_eV_per_atom": -1.001}, {"formula": "I2", "share_of_atoms": 0.2}], "energy_above_that_mixture_meV_per_atom": -224}, "measured": ["Measured at an unlisted temperature: a = 11.787 Å, b = 11.801 Å, c = 12.905 Å and β = 116.30° (Journal of the Less-Common Metals 76, 17, 1980; COD 1530210). The relaxed volume is 0.3% larger. In the measured cell, the relaxed fractional coordinates put every atom within 0.03 Å of its measured place.", "Measured: cohesive energy 3.18 eV per atom (heats of formation).", "Measured: density 5.6 g/cm³.", "Measured: formation enthalpy -493.7 kJ/mol, or -1.023 eV/atom (298.15 K).", "Measured: formation enthalpy -493.7 kJ/mol (298.15 K).", "Measured: volume 40.23 Å³/atom (diffraction)."], "notes_on_the_results": {"notes": ["Through its 6 I, Hf shares edges with 2 Hf.", "The strongest bonds, judged by their lengths, form chains, and the shortest contact between those is I–I at 4.13 Å.", "Another structure of this formula, one built by analogy with a form of HfCl₄, in space group P2/c, lies 1 meV per atom above the crystal, which counts as a tie, and has nearly the same volume.", "No moments survive from a start with parallel spins.", "The band gap is direct, at Γ.", "Its band edges weren't searched for again with spin–orbit coupling, so its gap with that may be too wide."]}, "run_times": {"relaxation_and_ground_state": ["Our DFT code, r²SCAN+rVV10 single point (20 atoms, 12 k-points, spin-polarised): 17 s on 16 vCPUs (AMD EPYC).", "Our DFT code, r²SCAN+rVV10 single point (20 atoms, 9 k-points): 15 s on 4 vCPUs (AMD EPYC).", "Our DFT code, r²SCAN+rVV10 relaxation, 2 runs (20 atoms): 21 s (12 k-points, 7 steps) and 27 s (75 k-points, 2 steps) on 16 vCPUs (AMD EPYC).", "Our DFT code, r²SCAN+rVV10 single point with band energies, 2 runs (20 atoms, 12 k-points): 11 s (bands at 5 k-points) and 34 s (bands at 42 k-points) on 16 vCPUs (AMD EPYC).", "Our DFT code, r²SCAN+rVV10+SOC single point with band energies (20 atoms, 9 k-points, bands at 12 k-points): 30 s on 16 vCPUs (AMD EPYC).", "Together these used 38 vCPU-minutes."]}}